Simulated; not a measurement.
{"formula": "Cs3Tl3VI8", "space_group": "R-3m", "property": "orbital make-up of the electronic states", "method": {"name": "r²SCAN+U+rVV10 (U = 1 eV on V), with Löwdin's projections of the states", "program": "our DFT code", "known_error": "In our tests on eleven compounds of Cr to Ni, VASP's U, which acts on other orbitals than our DFT code's, gave the d states 1 to 9 points more of the valence edge, in one made the lowest empty state another band's, and moved the d states' centre up by up to 0.4 eV and the anion's p down by up to 0.6 in the five where those were compared, while another choice of orbitals often changes a share by 10 to 60% of itself."}, "notes": ["Our DFT code projects the states on free atoms' orbitals, made orthogonal by Löwdin's method, and our own script averages over energy, so counts and shares are approximate.", "A shell's centre is the mean energy of the middle 80% of its filled states, over all its element's atoms, and its marks are the means around their 10% and 90% points. Its count includes its share of the bonds, so a formally empty shell has one too.", "Energies are from the valence-band top, and states are counted down to −17 eV. A shell may have gaps between its marks, so its centre is a mean and needn't be a level. Weight in a distant band can pull a mark far out, and the centre too.", "The U lowers the filled states of the shell that it acts on and raises the empty ones, so these figures depend on its size.", "The shares of the highest filled and the lowest empty state are means over any states that are degenerate with them. Those within 0.3 eV can differ, since a flatter band nearby can outweigh that state.", "The rest of the states lies in shells that aren't named, such as most elements' outer s, or in no orbital, as between the atoms. Most metals' empty p shells aren't projected on, so their neighbours' counts and shares take in part of that weight.", "The empty d shell of Cs isn't projected on, so the other atoms' shares take in part of that weight.", "These states are calculated without spin–orbit coupling, which would split Cs 5p, I 5p and Tl 6p.", "The remaining notes are on the crystal's structure and ground state.", "In our tests on five chlorides and bromides, the gap in r²SCAN with a U was up to 1.5 eV too narrow.", "With spin–orbit coupling a gap in r²SCAN+U+rVV10 is usually too narrow, so it needn't be nearer the real one than the gap without.", "r²SCAN+U+rVV10 can choose the wrong magnetic order, or give one to a crystal that really has none."], "caution": "The crystal's structure or ground state is in some doubt; see the notes after the results.", "values": {"filled_shells": {"Cs 5p": {"electrons_per_atom": 6.0, "centre_eV": -8.0, "lower_mark_eV": -8.1, "upper_mark_eV": -7.9}, "Tl 6s": {"electrons_per_atom": 2.0, "centre_eV": -4.3, "lower_mark_eV": -5.0, "upper_mark_eV": -0.7}, "Tl 6p": {"electrons_per_atom": 0.9, "centre_eV": null, "lower_mark_eV": null, "upper_mark_eV": -1.3}, "V 3d": {"electrons_per_atom": 3.6, "centre_eV": -0.62, "lower_mark_eV": -2.2, "upper_mark_eV": 0.0}, "I 5p": {"electrons_per_atom": 5.5, "centre_eV": -1.67, "lower_mark_eV": -2.9, "upper_mark_eV": -0.8}}, "shares_within_0.3_eV_of_the_valence_band_top_percent": {"V 3d": 71, "I 5p": 24, "Tl 6s": 3, "Tl 6p": 1, "the rest": 1}, "shares_within_0.3_eV_of_the_conduction_band_bottom_percent": {"V 3d": 48, "Tl 6p": 32, "I 5p": 8, "the rest": 13}, "shares_of_the_highest_filled_state_percent": {"V 3d": 65, "I 5p": 28, "Tl 6s": 5, "Tl 6p": 1, "the rest": 1}, "shares_of_the_lowest_empty_state_percent": {"Tl 6p": 74, "the rest": 25}}, "structure": {"cell": {"a": 10.486, "c": 23.402}, "sites": [["Cs", "9d", 0.5, 0, 0.5], ["Tl", "9e", 0.5, 0, 0], ["V", "3b", 0, 0, 0.5], ["I", "6c", 0, 0, 0.2593], ["I", "18h", 0.1312, 0.8688, 0.5731]], "relaxed_in": "r²SCAN+U+rVV10 (U = 1 eV on V)", "starting_structure": "a calculated one from the Alexandria database"}, "ground_state": {"method": "r²SCAN+U+rVV10", "program": "our DFT code", "energy_above_hull_meV_per_atom": 82, "magnetic_order": "antiferromagnetic", "kind_of_order_is_decided_in_this_method": false}, "notes_on_the_results": {"notes": ["Part of Tl 6p lies far down, among the s bands, which pull its lower mark down to −11.9 eV, and can pull its centre too, which comes out at −3.46 eV, so neither is given as a value.", "The highest energy at which Cs 5p holds most of the states is −7.90 eV, and the next band begins 2.85 eV above that.", "The remaining notes are on the crystal's structure and ground state.", "The magnetic order is undecided, since the lowest states are too close to rank with confidence. The spins lie 9.9 Å or more apart and hardly couple, so they would be paramagnetic at all but the lowest temperatures.", "The gap depends on the order: in r²SCAN+U+rVV10 and on the same k-points, another state, with a net moment of 3.0 μB per formula unit, has a gap that is 0.18 eV narrower.", "The ground state's band edges weren't searched for again with spin–orbit coupling, so its gap with that may be too wide."]}, "run_times": {"this_property": ["Our DFT code, r²SCAN+U+rVV10 single point with density of states (30 atoms, 3×3×3 k-mesh, 7×7×7 k-mesh for the density of states, spin-polarised): 6.3 min on 16 vCPUs (Intel Xeon)."]}}